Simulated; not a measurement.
{"molecule": "GaEt3", "what": "The cross section and rate for the ionisation of triethylgallium (TEGa) by electrons, with its polarisability, in the gas", "formula": "C6H15Ga", "ligands": {"Et": "ethyl"}, "about": "Each species is calculated as one molecule in vacuum, in its lowest form found. Molecules are chosen to fill series, and some have never been made.", "series": ["The ions of MEt3, in the gas", "The ions of GaEt2X, in the gas", "The ions of GaX3, in the gas", "The ions of GaH₃₋ₙEtₙ, in the gas", "The ions of GaMe₃₋ₙEtₙ, in the gas", "The ions of GaEtₙ, in the gas", "The ions of GaEt₃₋ₙClₙ, in the gas"], "method": {"structure": "The lowest form found of the neutral, a singlet, from starts that the learned potential OrbMol-v2 proposed. It was relaxed in ωB97X-D3(BJ), in PySCF.", "cross_section": "The binary-encounter-Bethe (BEB) model of Kim and Rudd (Phys. Rev. A 50, 3954), a formula with no fitted constant, on the binding and kinetic energies of Hartree–Fock orbitals from PySCF 2.15.1. Those are in def2-TZVP. The level with the largest share (100%) of the orbital that ωB97X-D3(BJ)'s ion lacks is moved to ωB97M-V's vertical ionisation energy, as is any that lies above that, and the others keep Hartree–Fock's energies, which are often too deep. The rates depend strongly on those levels, so they're rougher than the peak. It's the total over all the ions that a collision gives, but leaves out excitation followed by autoionisation. Orbitals of like energies are listed together. Atoms beyond Ne have that basis uncontracted, and SBKJC core potentials, after Huo and Kim (Chem. Phys. Lett. 319, 576). Ionisation from those cores is left out.", "on_G₀W₀'s_levels": "The same sum, on ωB97X-D3(BJ)'s orbitals in that basis, with their binding energies from PySCF's G₀W₀ (density-fitted, by analytic continuation), and with no level moved. Each estimates a band of the photoelectron spectrum, without spin–orbit coupling, though beyond about 20 eV a real band often breaks up into satellites. Levels that DFT puts deeper than 40 eV only keep DFT's energies, and are marked so. A level's make-up is Löwdin's, in the free atoms' orbitals.", "dipole_and_polarisability": "ωB97M-V without its VV10 term, in PySCF, with all electrons in x2c-TZVPPall and diffuse functions. The polarisability is the electronic part alone, from the dipole in small static fields."}, "checks_against_measurements": ["On 13 measured peak cross sections of main-group molecules (etchants, CO2 and halides of Si, Ga, Ge and Sn), BEB on Hartree–Fock's levels is off by a mean of 1.54 Å² (20.6%), and it misses the limits that were set beforehand (20% in values, 50% in their differences, and 85% of those with the right sign). Its mean signed error is -9.8%, and its largest is 3.71 Å². Its differences between related molecules are 38% off, and 10 of the 11 that are clearly not zero have the right sign. On those 13, BEB on G₀W₀'s levels is off by 22.7%, and misses the limits too. On 7 more (alcohols, oxides of nitrogen and C2H2), which are too few to judge, the two are off by 12.5% and 20.6%, or 16.1% and 19.5% with a rough value for SiMe4.", "The rates, and the cross sections away from the peak, aren't checked.", "On 240 measured photoelectron bands up to 20 eV, of 50 small closed-shell molecules with no metal (matched in order), G₀W₀ is off by a mean of 0.24 eV (1.6%) and at most 1.0 eV, which passes the limit of 3% that was set beforehand. On 58 measured first bands of closed shells, many with heavy atoms, G₀W₀ is off by a mean of 0.15 eV (1.3%) and at most 0.5 eV, which passes the limit of 3% that was set beforehand. Radicals' aren't checked.", "On 16 measured polarisabilities (of hydrides, halides, three metallocenes and OsO4), ωB97M-V is off by a mean of 0.31 Å³ (3.6%), which passes the limit of 6% that was set beforehand, as do its trends. It had no case like this one, so this counts as unchecked."], "vertical_ionisation_energy_eV": {"ωB97M-V": 8.84, "PBE0-D3(BJ)": 8.55, "r²SCAN-D4": 8.36, "B2GP-PLYP-D3(BJ)": 8.77, "CCSD(T)": 8.93}, "Hartree–Fock_orbitals_[binding_eV,kinetic_eV,electrons]": [[9.7, 36.1, 4, "moved to the ionisation energy"], [13.0, 27.7, 8], [13.6, 32.2, 6], [15.3, 25.8, 4], [15.9, 24.1, 8], [22.2, 35.0, 6], [27.1, 39.1, 6], [30.9, 346.3, 10], [122.1, 166.8, 6], [178.1, 88.6, 2], [304.9, 435.9, 12]], "BEB_cross_section_Å²": {"10 eV": 0.385, "12 eV": 1.05, "15 eV": 2.79, "20 eV": 7.35, "30 eV": 13.9, "50 eV": 19.2, "70 eV": 20.3, "100 eV": 19.7, "200 eV": 15.6, "500 eV": 9.29, "1000 eV": 5.7}, "its_peak": {"eV": 73, "Å²": 20.3}, "BEB_rate_coefficient_for_Maxwellian_electrons_m³_per_s": {"kT = 2 eV": {"value": 5.9e-16, "with_the_methods'_highest_and_lowest_ionisation_energies": [5.6e-16, 7.7e-16]}, "kT = 3 eV": {"value": 4.3e-15, "with_the_methods'_highest_and_lowest_ionisation_energies": [4.2e-15, 5.1e-15]}, "kT = 5 eV": {"value": 2.7e-14, "with_the_methods'_highest_and_lowest_ionisation_energies": [2.7e-14, 2.9e-14]}, "kT = 10 eV": {"value": 1.4e-13, "with_the_methods'_highest_and_lowest_ionisation_energies": [1.4e-13, 1.5e-13]}}, "on_G₀W₀'s_levels": {"G₀W₀_levels_[binding_eV,kinetic_eV,electrons,make-up]": [[9.1, 38.4, 4, "68% C 2p"], [12.3, 28.5, 8, "52% C 2p, 44% H 1s"], [12.8, 33.2, 6, "76% C 2p"], [14.4, 26.7, 4, "67% C 2p, 27% H 1s"], [14.9, 24.9, 8, "64% C 2p, 28% H 1s"], [19.8, 38.5, 6, "37% C 2s, 35% H 1s"], [23.7, 91.3, 6, "48% C 2s, 24% H 1s"], [25.1, 289.6, 6, "81% Ga 3d"], [25.2, 353.0, 4, "99% Ga 3d"], [104.3, 165.6, 6, "100% Ga 3p", "DFT's"], [155.2, 87.9, 2, "99% Ga 3s", "DFT's"], [279.0, 435.5, 12, "99% C 1s", "DFT's"]], "BEB_cross_section_Å²": {"10 eV": 0.264, "12 eV": 0.871, "15 eV": 3.16, "20 eV": 8.3, "30 eV": 15.4, "50 eV": 20.9, "70 eV": 21.9, "100 eV": 21.2, "200 eV": 16.8, "500 eV": 10.1, "1000 eV": 6.18}, "its_peak": {"eV": 72, "Å²": 21.9}, "BEB_rate_coefficient_for_Maxwellian_electrons_m³_per_s": {"kT = 2 eV": 5.8e-16, "kT = 3 eV": 4.6e-15, "kT = 5 eV": 3e-14, "kT = 10 eV": 1.5e-13}, "agreement": "Its first level, at 9.10 eV, is 3% above ωB97M-V's vertical ionisation energy without its spin–orbit shift. Its peak is 8% above that on Hartree–Fock's levels, and its rate at kT = 3 eV is 6% above theirs."}, "in_ωB97M-V": {"dipole_moment_D": 0.01, "mean_polarisability_Å³": 15.6}, "atoms_in_ωB97X-D3(BJ)_Å": "Ga 0.000 0.000 0.000; C 2.696 -1.203 0.296; C 1.534 -1.040 -0.691; H 3.109 -0.226 0.599; H 2.373 -1.707 1.222; H 3.529 -1.793 -0.123; H 1.155 -2.027 -1.011; H 1.879 -0.560 -1.625; C -1.206 1.510 2.251; C 0.027 0.690 1.853; H -1.158 1.870 3.292; H -2.133 0.920 2.153; H -1.329 2.395 1.605; H 0.156 -0.173 2.532; H 0.949 1.285 1.984; C -1.442 -0.211 -2.584; C -1.567 0.338 -1.158; H -1.285 -1.302 -2.585; H -2.338 -0.010 -3.196; H -0.581 0.230 -3.113; H -2.455 -0.086 -0.655; H -1.753 1.428 -1.174", "run_times": ["ωB97X-D3(BJ) relaxations of a neutral species, with its vibrations, and its single points in four functionals and with spin–orbit coupling, and its ions at that structure, its Hartree–Fock orbitals and its dipole in small fields, in PySCF (22 atoms): 1,042 s on 8 vCPUs (AMD EPYC).", "ωB97X-D3(BJ) single points of a neutral and its cation, with the neutral's Hartree–Fock orbitals and G0W0 levels, in PySCF (22 atoms): 172 s on 8 vCPUs (Intel Xeon)."]}